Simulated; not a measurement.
{"formula": "CrO", "space_group": "Cccm", "property": "phonon spectrum", "method": {"name": "harmonic phonons by finite displacements in r²SCAN+U", "program": "The DFT code for the forces and phonopy 4.13 for the interpolation, with our own scripts for the force constants and sums", "known_error": "In our tests of r²SCAN on magnetic insulators, mostly with a U, the highest optical frequency at Γ, without any longitudinal shift, was typically 1% from the measured one and at worst 35% (17 crystals), and the entropy, which lacks the spins' part, up to 22% too low (4)."}, "notes": ["The force constants are from frozen waves at 10 distinct wavevectors, on a superlattice that is at least 8 Å across.", "Its magnetic state has less symmetry than its space group, as has any distortion that comes with it, which can split modes, and where it makes two kinds of one named point, the softer is listed.", "The LO–TO splitting is from Born charges and ε∞ found by perturbation theory with PBEsol+U, on the crystal as relaxed in PBEsol+U, with a U of 2.8 eV on Cr, so the longitudinal modes and the highest frequency are less sure than the rest.", "The optical frequencies at Γ are without the shift of the longitudinal modes.", "On a superlattice under 10 Å across the displacements may be off by 5% or more, since it has few of the long waves on which they rest.", "The sums over the modes are given whether or not the crystal survives to each temperature, and leave out anharmonicity, thermal expansion and the spins' part.", "An instability between the calculated wavevectors could be missed, as could a weak one to a uniform strain.", "The Debye temperature is that of a Debye spectrum with the same mean frequency, and can lie far from the usual one, which rests on the sound waves.", "The dispersion's lines are in the reciprocal axes of the conventional cell, and run from Γ up to the wave that doubles the primitive cell. A point with * is interpolated, which is least sure for the lowest branches, and can make a real mode imaginary. At ζ = 0 the longitudinal modes have their shift for that direction. On a superlattice under 10 Å across, a low mode with * can be off by half or more, as one was in our test of HfVGe. The moments make some equivalent directions unlike. Each line is only one of those, and its indices don't say which.", "Wavevectors q are in the reciprocal axes of the conventional cell.", "The remaining notes are on the crystal's structure and ground state.", "In our tests on oxides, the gap in r²SCAN with a U missed measured ones by 0.5 eV on average, and was about as often too wide as too narrow.", "r²SCAN+U can choose the wrong magnetic order, or give one to a crystal that really has none."], "caution": "The crystal's structure or ground state is in some doubt; see the notes after the results.", "values": {"has_imaginary_modes": false, "highest_frequency_cm-1": 700, "optical_frequencies_at_gamma_cm-1": [169, 195, 369, 408, 418, 481, 507, 566, 673], "highest_longitudinal_frequency_at_gamma_cm-1": 698, "frequencies_at_zone_boundary_cm-1": {"q = (0, 0, 1/2)": [56, 56, 140, 140, 252, 252, 448, 448, 468, 468, 697, 697], "q = (1/2, 1/2, 0)": [82, 128, 155, 195, 227, 337, 434, 449, 471, 521, 564, 638], "q = (1/2, 1/2, 1/2)": [107, 116, 153, 185, 220, 382, 419, 469, 489, 500, 578, 599], "q = (1, 0, 0)": [110, 145, 208, 238, 259, 388, 465, 476, 488, 496, 523, 584], "q = (1, 0, 1/2)": [128, 128, 217, 217, 321, 321, 455, 455, 506, 506, 562, 562]}, "dispersion_cm-1": {"(ζ, 0, 0)": {"ζ = 0": [0, 0, 0, 169, 195, 369, 408, 418, 481, 566, 592, 673], "ζ = 1/4*": [49, 85, 106, 174, 208, 342, 417, 433, 481, 562, 581, 657], "ζ = 1/2": [116, 125, 156, 202, 267, 294, 437, 454, 483, 550, 554, 624], "ζ = 3/4*": [118, 152, 180, 243, 254, 347, 456, 470, 486, 519, 533, 595], "ζ = 1": [110, 145, 208, 238, 259, 388, 465, 476, 488, 496, 523, 584]}, "(0, ζ, 0)": {"ζ = 0": [0, 0, 0, 169, 195, 369, 408, 418, 507, 564, 566, 673], "ζ = 1/4*": [59, 85, 101, 187, 198, 336, 425, 425, 504, 557, 563, 659], "ζ = 1/2": [134, 135, 142, 211, 261, 278, 444, 445, 498, 538, 552, 627], "ζ = 3/4*": [126, 146, 206, 227, 244, 346, 459, 465, 495, 509, 535, 597], "ζ = 1": [110, 145, 208, 238, 259, 388, 465, 476, 488, 496, 523, 584]}, "(0, 0, ζ)": {"ζ = 0": [0, 0, 0, 169, 195, 369, 408, 418, 481, 507, 673, 698], "ζ = 1/8*": [15, 21, 69, 164, 189, 361, 412, 422, 479, 504, 676, 699], "ζ = 1/4*": [30, 40, 135, 153, 173, 336, 423, 432, 474, 495, 683, 700], "ζ = 3/8*": [46, 54, 141, 154, 197, 299, 436, 446, 466, 483, 691, 699], "ζ = 1/2": [56, 56, 140, 140, 252, 252, 448, 448, 468, 468, 697, 697]}}, "density_of_states": {"bin_width_cm-1": 40, "percent_of_modes": [0, 2, 5, 14, 9, 7, 4, 4, 4, 1, 5, 13, 12, 5, 6, 5, 2, 0]}, "mean_frequency_cm-1": 354, "mean_frequency_by_element_cm-1": {"Cr": 239, "O": 469}, "debye_temperature_of_the_mean_frequency_K": 679, "widest_gap_cm-1": 20, "branch_groups": [{"branches": 6, "range_cm-1": [0, 388], "kinetic_energy_percent": {"Cr": 85, "O": 15}}, {"branches": 6, "range_cm-1": [408, 700], "kinetic_energy_percent": {"O": 85, "Cr": 15}}], "zero_point_energy_meV_per_atom": 65.8, "vibrational_free_energy_meV_per_atom": {"50 K": 66, "100 K": 64, "200 K": 56, "298 K": 40, "600 K": -45, "1000 K": -214}, "vibrational_entropy_J_per_K_mol_atoms": {"50 K": 1.0, "100 K": 4.4, "200 K": 12.2, "298 K": 19.0, "600 K": 34.0, "1000 K": 46.2}, "isochoric_heat_capacity_J_per_K_mol_atoms": {"50 K": 2.7, "100 K": 7.6, "200 K": 15.0, "298 K": 19.1, "600 K": 23.2, "1000 K": 24.3}, "isochoric_specific_heat_at_298_K_J_per_g_K": 0.563, "mean_on_site_force_constant_N_per_m": {"Cr": 230, "O": 225}, "rms_displacement_along_one_axis_at_298_K_Å": {"Cr": 0.079, "O": 0.08}, "rms_displacement_along_one_axis_at_0_K_Å": {"Cr": 0.043, "O": 0.053}, "rms_displacement_by_axis_at_298_K_Å": {"Cr": {"a": 0.086, "b": 0.084, "c": 0.065}, "O": {"a": 0.085, "b": 0.085, "c": 0.067}}}, "structure": {"cell": {"a": 4.144, "b": 4.237, "c": 5.355}, "sites": [["Cr", "4e", 0.25, 0.25, 0], ["O", "4a", 0, 0, 0.25]], "relaxed_in": "r²SCAN+U (U = 1 eV on Cr)", "starting_structure": "a calculated one from the Materials Project"}, "ground_state": {"method": "r²SCAN+U", "program": "dft", "energy_above_hull_meV_per_atom": 79, "magnetic_order": "antiferromagnetic"}, "notes_on_the_results": {"notes": ["The zone's boundary is listed only where a wave doubles the cell. The softest mode there has 63% of its kinetic energy on Cr and 37% on O. O moves furthest.", "The forces are those of its calculated antiferromagnetic order at 0 K.", "The remaining notes are on the crystal's structure and ground state.", "The crystal's relaxation began in space group C2/c with 4 atoms in the primitive cell, and ended within 0.03 Å of the higher symmetry of space group Cccm.", "The lowest calculated mixture of competing phases rests on the fitted energy of Cr, with which that metal's compounds are usually off by 0.1 eV for each of its atoms, and seldom by over 0.3. Alloys and other metal-rich compounds of Cr are left out in r²SCAN+U, and one of them might lower the mixture.", "In rougher runs, whose k-points may differ, another magnetic order lies only 0.2 meV per Cr above the one that is given, and has a gap in r²SCAN+U that is about 0.5 eV wider."]}, "run_times": {"this_property": ["r²SCAN+U single point (8 atoms, 256 k-points, spin-polarised): 20 s on 4 vCPUs (AMD EPYC).", "r²SCAN+U single point, 50 runs (spin-polarised): from 9 s (8 atoms, 256 k-points) to 29 s (16 atoms, 128 k-points) on 16 vCPUs (AMD EPYC), summing to 15 min.", "PBEsol+U single point, 4 runs (8 atoms, spin-polarised): from 5 s (60 k-points, light settings) to 7 s (96 k-points) on 4 vCPUs (AMD EPYC), summing to 24 s.", "PBEsol+U search for the lowest filling of the orbitals, 2 runs (8 atoms, 36 k-points, spin-polarised, light settings): 3 to 6 s each on 4 vCPUs (AMD EPYC).", "PBEsol+U relaxation (8 atoms, 96 k-points, spin-polarised, 5 steps): 13 s on 4 vCPUs (AMD EPYC).", "PBEsol+U relaxation (8 atoms, 420 k-points, spin-polarised, 3 steps): 15 s on 16 vCPUs (AMD EPYC).", "PBEsol+U single point with band energies (8 atoms, 420 k-points, bands at 200 k-points, spin-polarised): 6 s on 16 vCPUs (AMD EPYC).", "PBEsol+U single point with band energies, 2 runs (8 atoms, 420 k-points, spin-polarised): 13 s (bands at 28 k-points) and 13 s (bands at 10 k-points) on 4 vCPUs (AMD EPYC).", "PBEsol+U DFPT permittivity and Born charges with their ground state (8 atoms, 150 k-points, 600-point k-mesh for the field's response in a reduced basis, 960-point k-mesh for the sum of the electric susceptibility, spin-polarised): 1.9 min on 16 vCPUs (AMD EPYC).", "phonopy, phonon spectrum and thermal properties from given force constants (4 atoms): 2 s on 4 vCPUs (Intel Xeon).", "phonopy, phonon density of states from given force constants (4 atoms): 2 s on 4 vCPUs (Intel Xeon).", "phonopy, phonon dispersion from given force constants (4 atoms): 1 s on 4 vCPUs (Intel Xeon).", "Together these used 4.7 vCPU-hours."]}}